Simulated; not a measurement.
{"formula": "Ti6PdAl3", "space_group": "P2_1/m", "property": "vacancy", "of": {"defect": "Pd vacancy", "charge": 0}, "method": {"name": "r²SCAN supercell, relaxed in a fixed cell", "program": "dft", "known_error": "In 25 pure metals the vacancy's energy was 0.3 eV from the measured one on average and up to 1.1 eV off; no alloy or metallic compound was checked, and of magnetic compounds only two oxides, whose O vacancies were 0.3 and 0.9 eV too high."}, "notes": ["It is in an antiferromagnetic supercell of 80 atoms that repeats every 9.2 Å.", "In the compound the chemical potential of Pd is at most its element's, and wherever it is lower, the vacancy costs less by as much.", "The remaining notes are on the crystal's structure and ground state.", "r²SCAN can give a metal moments that are too large, or that the real one lacks, and can choose the wrong order."], "values": {"formation_energy_with_its_atom_put_in_its_element_eV": 2.97, "the_same_with_no_atom_moved_eV": 3.06, "element_as": "fcc Pd (space group Fm-3m, ferromagnetic in r²SCAN, unlike the real metal; the moments lower that metal by about 10 meV per Pd atom)", "change_of_net_moment_muB": 1.3}, "structure": {"cell": {"a": 7.658, "b": 4.623, "c": 9.697, "beta": 108.78}, "sites": [["Ti", "2e", 0.0078, 0.25, 0.3495], ["Ti", "2e", 0.198, 0.25, 0.6398], ["Ti", "2e", 0.3961, 0.25, 0.4336], ["Ti", "2e", 0.5997, 0.25, 0.2254], ["Ti", "2e", 0.8037, 0.25, 0.0468], ["Ti", "2e", 0.9885, 0.25, 0.83], ["Pd", "2e", 0.3962, 0.25, 0.936], ["Al", "2e", 0.2036, 0.25, 0.1314], ["Al", "2e", 0.5984, 0.25, 0.7438], ["Al", "2e", 0.7934, 0.25, 0.5299]], "relaxed_in": "r²SCAN", "starting_structure": "a calculated one from the Alexandria database"}, "ground_state": {"method": "r²SCAN", "program": "dft", "energy_above_hull_meV_per_atom": 44, "magnetic_order": "antiferromagnetic"}, "notes_on_the_results": {"notes": ["Relaxing moves the nearest atoms: 8 Ti by between 0.13 Å inwards and 0.05 Å outwards; 2 Al by 0.11 Å outwards; 2 Pd by 0.02 Å inwards.", "A learned potential (PET-OMat) gave DFT its first guess, and found no other low minimum by pushing the atoms around this vacancy."]}, "run_times": {"this_property": ["The learned potential PET-OMat, relaxations of a supercell with a vacancy (79 atoms, 1 defect position): 51 s on 16 vCPUs (AMD EPYC).", "r²SCAN relaxation in a fixed cell, 2 runs (12 k-points, spin-polarised, 4 steps): 3.0 min (79 atoms) and 4.3 min (80 atoms) on 16 vCPUs (Intel Xeon).", "r²SCAN single point, 4 runs (spin-polarised): from 35 s (40 atoms, 24 k-points) to 6.2 min (79 atoms, 120 k-points) on 16 vCPUs, summing to 12 min.", "Together these used 5.4 vCPU-hours.", "Its runs, timed or not, include those on the perfect crystal, but not any shared ones behind its element's energy."]}}